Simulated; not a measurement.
{"formula": "Hf3TiN4", "space_group": "R-3m", "property": "electric field gradients and quadrupole couplings", "method": {"name": "r²SCAN", "program": "dft", "known_error": "In our tests on 74 crystals, 83 quadrupole couplings of various elements lay typically 10% from the measured ones, and within 25% four times in five, though small ones can be far off."}, "notes": ["The gradients are for atoms at rest. Vzz is the tensor's principal value of largest size. A coupling is the size of eQVzz/h, for the isotope's tabulated quadrupole moment Q (Stone, IAEA, INDC(NDS)-0833, 2021). A site's number counts its element's sites in the structure's order.", "Spin–orbit coupling is left out, which can move the gradients at and beside Hf. In our tests it moved some heavy elements' by next to nothing, and Bi's in Bi₂Se₃ by over half."], "caution": "Some of these results are doubtful; see the notes after them.", "structure": {"cell": {"a": 3.161, "c": 30.784}, "sites": [["Hf", "3a", 0, 0, 0], ["Hf", "6c", 0, 0, 0.2471], ["Ti", "3b", 0, 0, 0.5], ["N", "6c", 0, 0, 0.1274], ["N", "6c", 0, 0, 0.3764]], "relaxed_in": "r²SCAN", "starting_structure": "a calculated one from the Alexandria database"}, "values": {"sites": {"Hf1": {"Vzz_1e21_V_per_m2": -1.57, "asymmetry": 0.0, "isotope": "177Hf", "quadrupole_coupling_size_MHz": 128, "highest_NQR_line_MHz": 27.4}, "Hf2": {"Vzz_1e21_V_per_m2": 0.65, "asymmetry": 0.0, "isotope": "177Hf", "quadrupole_coupling_size_MHz": 53.0, "highest_NQR_line_MHz": 11.4}, "Ti": {"Vzz_1e21_V_per_m2": 0.1, "asymmetry": 0.0, "isotope": "49Ti", "quadrupole_coupling_size_MHz": 0.585, "highest_NQR_line_MHz": 0.125}, "N1": {"Vzz_1e21_V_per_m2": -0.12, "asymmetry": 0.0, "Vzz_axis": "along c", "isotope": "14N", "quadrupole_coupling_size_MHz": 0.06, "highest_NQR_line_MHz": 0.045}, "N2": {"Vzz_1e21_V_per_m2": 0.16, "asymmetry": 0.0, "Vzz_axis": "along c", "isotope": "14N", "quadrupole_coupling_size_MHz": 0.077, "highest_NQR_line_MHz": 0.058}}}, "ground_state": {"method": "r²SCAN", "program": "dft", "energy_above_hull_meV_per_atom": 43, "magnetic_order": "none"}, "notes_on_the_results": {"notes": ["At N1, a coarser mesh of k-points changes the gradient by 17%.", "By Löwdin's projections, N1's p orbital along the axis of Vzz holds 1.43 electrons, and the two across it 1.43 each on average; N2's p orbital along the axis of Vzz holds 1.42 electrons, and the two across it 1.42 each on average. These counts move charge from anions to cations, so they compare only between sites with like neighbours, and to about 0.03 electron. In our tests an imbalance of under 0.2 electron followed the gradient poorly.", "At Hf1, Hf2 and Ti, a coarser mesh of k-points may change the gradient by up to a quarter, or by 0.04 × 10²¹ V/m² where it is small."]}, "run_times": {"this_property": ["r²SCAN single point with electric field gradients (8 atoms, 5,292 k-points): 15 s on 16 vCPUs (AMD EPYC).", "r²SCAN single point with electric field gradients (8 atoms, 2,000 k-points): 22 s on 4 vCPUs (AMD EPYC).", "r²SCAN single point (8 atoms, 1,024 k-points): 15 s on 4 vCPUs (AMD EPYC).", "Together these used 6.5 vCPU-minutes."]}}